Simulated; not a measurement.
{"formula": "Mo3Al8", "space_group": "C2/m", "property": "shifts of the vibrations at Γ with pressure", "method": {"name": "harmonic modes at Γ, from force constants by perturbation theory in r²SCAN, in cells with 2% less and more volume, with the shape and atoms relaxed", "program": "The DFT code, with our own scripts for the modes and their slopes", "known_error": "In our only test on a metal, Sb, the slope was nearly twice the measured one, while in 14 insulators without moments, half of 62 measured slopes, all under 10 cm⁻¹ per GPa, were met within 0.4."}, "notes": ["A Grüneisen parameter is −d ln ν/d ln V, and a slope is that times the frequency over the bulk modulus, both at zero pressure and 0 K.", "In our tests, two codes' Grüneisen parameters differed by up to 0.15 for lines above 170 cm⁻¹, and mostly by up to 0.4 for those from 90 to 150, and none under 90 was compared. For a line near 90 cm⁻¹ that pressure softens fast, they were −5.9 and −4.4.", "The cell's angles change too, so the axes' changes needn't add up to the volume's.", "The k-points can move a metal's low modes far: in our tests a denser mesh raised one by half in one metal, and made a large imaginary one real in another."], "caution": "Some of these results are doubtful; see the notes after them.", "structure": {"cell": {"a": 9.175, "b": 3.632, "c": 10.026, "beta": 100.91}, "sites": [["Mo", "2a", 0, 0, 0], ["Mo", "4i", 0.0947, 0, 0.6595], ["Al", "4i", 0.1865, 0, 0.2777], ["Al", "4i", 0.2724, 0, 0.9098], ["Al", "4i", 0.3681, 0, 0.5417], ["Al", "4i", 0.4603, 0, 0.1795]], "relaxed_in": "r²SCAN", "starting_structure": "a calculated one from the Materials Project"}, "values": {"highest_mode_slope_cm-1_per_GPa": 3.4, "highest_mode_gruneisen_parameter": 1.22, "least_gruneisen_parameter_of_modes_from_50_cm-1": 1.22, "modes": [{"frequency_cm-1": 136, "symmetry": "Ag", "allowed_in": "Raman", "gruneisen_parameter": 1.4, "slope_cm-1_per_GPa": 1.3, "kinetic_energy_and_motion": "Mo 51%, Al 49%"}, {"frequency_cm-1": 150, "symmetry": "Bu", "allowed_in": "infrared", "gruneisen_parameter": 1.3, "slope_cm-1_per_GPa": 1.2, "kinetic_energy_and_motion": "Mo 57%, Al 43%"}, {"frequency_cm-1": 154, "symmetry": "Bg", "allowed_in": "Raman", "gruneisen_parameter": 1.7, "slope_cm-1_per_GPa": 1.7, "kinetic_energy_and_motion": "Mo 69%, Al 31%"}, {"frequency_cm-1": 174, "symmetry": "Au", "allowed_in": "infrared", "gruneisen_parameter": 1.52, "slope_cm-1_per_GPa": 1.7, "kinetic_energy_and_motion": "Mo 76%, Al 24%"}, {"frequency_cm-1": 177, "symmetry": "Bu", "allowed_in": "infrared", "gruneisen_parameter": 1.66, "slope_cm-1_per_GPa": 1.9, "kinetic_energy_and_motion": "Al 65%, Mo 35%"}, {"frequency_cm-1": 191, "symmetry": "Ag", "allowed_in": "Raman", "gruneisen_parameter": 1.45, "slope_cm-1_per_GPa": 1.8, "kinetic_energy_and_motion": "Al 63%, Mo 37%"}, {"frequency_cm-1": 191, "symmetry": "Bu", "allowed_in": "infrared", "gruneisen_parameter": 1.92, "slope_cm-1_per_GPa": 2.4, "kinetic_energy_and_motion": "Al 52%, Mo 48%"}, {"frequency_cm-1": 206, "symmetry": "Ag", "allowed_in": "Raman", "gruneisen_parameter": 1.49, "slope_cm-1_per_GPa": 2.0, "kinetic_energy_and_motion": "Mo 80%, Al 20%"}, {"frequency_cm-1": 215, "symmetry": "Bu", "allowed_in": "infrared", "gruneisen_parameter": 1.89, "slope_cm-1_per_GPa": 2.7, "kinetic_energy_and_motion": "Al 56%, Mo 44%"}, {"frequency_cm-1": 233, "symmetry": "Bu", "allowed_in": "infrared", "gruneisen_parameter": 1.45, "slope_cm-1_per_GPa": 2.2, "kinetic_energy_and_motion": "Mo 52%, Al 48%"}, {"frequency_cm-1": 244, "symmetry": "Au", "allowed_in": "infrared", "gruneisen_parameter": 1.92, "slope_cm-1_per_GPa": 3.1, "kinetic_energy_and_motion": "Al 65%, Mo 35%"}, {"frequency_cm-1": 253, "symmetry": "Bg", "allowed_in": "Raman", "gruneisen_parameter": 1.89, "slope_cm-1_per_GPa": 3.1, "kinetic_energy_and_motion": "Al 86%"}, {"frequency_cm-1": 257, "symmetry": "Au", "allowed_in": "infrared", "gruneisen_parameter": 1.71, "slope_cm-1_per_GPa": 2.9, "kinetic_energy_and_motion": "Al 81%, Mo 19%"}, {"frequency_cm-1": 271, "symmetry": "Ag", "allowed_in": "Raman", "gruneisen_parameter": 1.34, "slope_cm-1_per_GPa": 2.4, "kinetic_energy_and_motion": "Al 96%"}, {"frequency_cm-1": 288, "symmetry": "Ag", "allowed_in": "Raman", "gruneisen_parameter": 1.61, "slope_cm-1_per_GPa": 3.0, "kinetic_energy_and_motion": "Al 96%"}, {"frequency_cm-1": 310, "symmetry": "Ag", "allowed_in": "Raman", "gruneisen_parameter": 1.38, "slope_cm-1_per_GPa": 2.8, "kinetic_energy_and_motion": "Al 98%"}, {"frequency_cm-1": 317, "symmetry": "Bg", "allowed_in": "Raman", "gruneisen_parameter": 1.54, "slope_cm-1_per_GPa": 3.2, "kinetic_energy_and_motion": "Al 89%"}, {"frequency_cm-1": 319, "symmetry": "Bu", "allowed_in": "infrared", "gruneisen_parameter": 1.33, "slope_cm-1_per_GPa": 2.8, "kinetic_energy_and_motion": "Al 88%"}, {"frequency_cm-1": 324, "symmetry": "Bu", "allowed_in": "infrared", "gruneisen_parameter": 1.58, "slope_cm-1_per_GPa": 3.4, "kinetic_energy_and_motion": "Al 92%"}, {"frequency_cm-1": 342, "symmetry": "Bu", "allowed_in": "infrared", "gruneisen_parameter": 1.76, "slope_cm-1_per_GPa": 3.9, "kinetic_energy_and_motion": "Al 84%, Mo 16%"}, {"frequency_cm-1": 344, "symmetry": "Ag", "allowed_in": "Raman", "gruneisen_parameter": 1.78, "slope_cm-1_per_GPa": 4.0, "kinetic_energy_and_motion": "Al 90%"}, {"frequency_cm-1": 346, "symmetry": "Au", "allowed_in": "infrared", "gruneisen_parameter": 1.45, "slope_cm-1_per_GPa": 3.3, "kinetic_energy_and_motion": "Al 96%"}, {"frequency_cm-1": 366, "symmetry": "Bg", "allowed_in": "Raman", "gruneisen_parameter": 1.46, "slope_cm-1_per_GPa": 3.5, "kinetic_energy_and_motion": "Al 95%"}, {"frequency_cm-1": 374, "symmetry": "Au", "allowed_in": "infrared", "gruneisen_parameter": 1.51, "slope_cm-1_per_GPa": 3.7, "kinetic_energy_and_motion": "Al 91%"}, {"frequency_cm-1": 376, "symmetry": "Bu", "allowed_in": "infrared", "gruneisen_parameter": 1.52, "slope_cm-1_per_GPa": 3.7, "kinetic_energy_and_motion": "Al 93%"}, {"frequency_cm-1": 377, "symmetry": "Bg", "allowed_in": "Raman", "gruneisen_parameter": 1.49, "slope_cm-1_per_GPa": 3.7, "kinetic_energy_and_motion": "Al 100%"}, {"frequency_cm-1": 385, "symmetry": "Ag", "allowed_in": "Raman", "gruneisen_parameter": 1.33, "slope_cm-1_per_GPa": 3.3, "kinetic_energy_and_motion": "Al 98%"}, {"frequency_cm-1": 399, "symmetry": "Bu", "allowed_in": "infrared", "gruneisen_parameter": 1.38, "slope_cm-1_per_GPa": 3.6, "kinetic_energy_and_motion": "Al 95%"}, {"frequency_cm-1": 404, "symmetry": "Ag", "allowed_in": "Raman", "gruneisen_parameter": 1.38, "slope_cm-1_per_GPa": 3.6, "kinetic_energy_and_motion": "Al 99%"}, {"frequency_cm-1": 421, "symmetry": "Ag", "allowed_in": "Raman", "gruneisen_parameter": 1.22, "slope_cm-1_per_GPa": 3.4, "kinetic_energy_and_motion": "Al 90%"}], "bulk_modulus_GPa": 153, "percent_change_of_axes_for_1_percent_of_volume": {"a": 0.33, "b": 0.31, "c": 0.35}}, "ground_state": {"method": "r²SCAN", "program": "dft", "energy_above_hull_meV_per_atom": 0, "magnetic_order": "none"}, "notes_on_the_results": {"notes": ["If it's really a metal, free electrons largely hide the infrared lines.", "A separate calculation of its harmonic spectrum, by frozen waves, found no imaginary mode at its own wavevectors.", "The remaining notes are on the crystal's structure and ground state.", "The ground state's bands, in r²SCAN, touch or overlap only slightly, and that functional can close a real gap."]}, "run_times": {"this_property": ["r²SCAN relaxation in a fixed cell, 7 runs (11 atoms, 540 k-points): from 15 s to 41 s (both of those: 3 steps) on 16 vCPUs, summing to 2.3 min.", "r²SCAN DFPT Γ-point phonons with their ground state, 3 runs (11 atoms, 540 k-points): 11 to 21 min each on 16 vCPUs, summing to 46 min.", "Together these used 13 vCPU-hours."]}}